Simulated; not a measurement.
{"formula": "C8H7FO2", "space_group": "P2_1/c", "property": "orbital make-up of the electronic states", "method": {"name": "r²SCAN+rVV10, with Löwdin's projections of the states", "program": "our DFT code", "known_error": "In our tests on 61 crystals, our DFT code and VASP agreed within 0.05 eV on a centre and 1 point on a share nine times in ten, but another choice of orbitals often changes a share by 10 to 60% of itself, and typically moves a centre by 0.1 eV, or by 0.3 for an early metal's d and 0.7 for a metal's p."}, "notes": ["Our DFT code projects the states on free atoms' orbitals, made orthogonal by Löwdin's method, and our own script averages over energy, so counts and shares are approximate.", "A shell's centre is the mean energy of the middle 80% of its filled states, over all its element's atoms, and its marks are the means around their 10% and 90% points. Its count includes its share of the bonds, so a formally empty shell has one too.", "What a shell has below the lowest energy that is counted, as in the 2s bands of N, O and F, is left out, so its count can be short.", "Energies are from the valence-band top, and states are counted down to −12 eV. A shell may have gaps between its marks, so its centre is a mean and needn't be a level. Weight in a distant band can pull a mark far out, and the centre too.", "The shares of the highest filled and the lowest empty state are means over any states that are degenerate with them. Those within 0.3 eV can differ, since a flatter band nearby can outweigh that state.", "The rest of the states lies in shells that aren't named, such as most elements' outer s, or in no orbital, as between the atoms.", "The remaining notes are on the crystal's structure and ground state.", "In a crystal of molecules, the gap in r²SCAN+rVV10 was typically 35 to 45% narrower than by G₀W₀ in our tests."], "structure": {"cell": {"a": 3.673, "b": 14.034, "c": 13.419, "beta": 105.53}, "sites": [["C", "4e", 0.0341, 0.2338, 0.0823], ["C", "4e", 0.0748, 0.2023, 0.5037], ["C", "4e", 0.1274, 0.6398, 0.4466], ["C", "4e", 0.1468, 0.2357, 0.6857], ["C", "4e", 0.1817, 0.5716, 0.3662], ["C", "4e", 0.2228, 0.1113, 0.5296], ["C", "4e", 0.2919, 0.1457, 0.7122], ["C", "4e", 0.3253, 0.0861, 0.6324], ["H", "4e", 0.0886, 0.0378, 0.1714], ["H", "4e", 0.1226, 0.7058, 0.5962], ["H", "4e", 0.1199, 0.2168, 0.2468], ["H", "4e", 0.2552, 0.063, 0.4698], ["H", "4e", 0.2802, 0.6066, 0.3057], ["H", "4e", 0.3778, 0.516, 0.4037], ["H", "4e", 0.3779, 0.1216, 0.7916], ["O", "4e", 0.0272, 0.727, 0.0958], ["O", "4e", 0.2194, 0.6149, 0.5392], ["F", "4e", 0.4675, -0.0021, 0.6573]], "relaxed_in": "r²SCAN+rVV10", "starting_structure": "a measured one from the Crystallography Open Database"}, "values": {"filled_shells": {"C 2p": {"electrons_per_atom": 2.7, "centre_eV": -5.28, "lower_mark_eV": -9.7, "upper_mark_eV": -1.2}, "H 1s": {"electrons_per_atom": 0.6, "centre_eV": -5.9, "lower_mark_eV": -9.9, "upper_mark_eV": -3.6}, "O 2p": {"electrons_per_atom": 4.6, "centre_eV": -4.47, "lower_mark_eV": -8.7, "upper_mark_eV": -1.0}, "F 2p": {"electrons_per_atom": 5.3, "centre_eV": -6.37, "lower_mark_eV": -9.6, "upper_mark_eV": -3.5}}, "shares_within_0.3_eV_of_the_valence_band_top_percent": {"C 2p": 75, "O 2p": 24, "the rest": 1}, "shares_within_0.3_eV_of_the_conduction_band_bottom_percent": {"C 2p": 71, "O 2p": 20, "H 1s": 4, "F 2p": 2, "the rest": 3}, "shares_of_the_highest_filled_state_percent": {"C 2p": 76, "O 2p": 23, "the rest": 1}, "shares_of_the_lowest_empty_state_percent": {"C 2p": 71, "O 2p": 19, "H 1s": 4, "F 2p": 2, "the rest": 3}}, "ground_state": {"method": "r²SCAN+rVV10", "program": "our DFT code", "energy_above_hull_meV_per_atom": 219, "magnetic_order": "none"}, "notes_on_the_results": {"notes": ["The remaining notes are on the crystal's structure and ground state.", "Its volume ends 5% smaller than in the measured structure from which it began. The calculation leaves out thermal and zero-point expansion."]}, "run_times": {"this_property": ["Our DFT code, r²SCAN+rVV10 single point with density of states (72 atoms, 63 k-points, 300-point k-mesh for the density of states): 5.1 min on 16 vCPUs (Intel Xeon)."]}}